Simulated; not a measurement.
{"formula": "Cu2AuPS4", "space_group": "I-42m", "property": "surface energy and band edges", "of": {"face": "(1 0 1)", "termination": "half a plane of Au, with S at 0.75 Å beneath it as cut"}, "method": {"name": "r²SCAN on a slab", "program": "dft"}, "notes": ["The cut leaves half of one plane on each side, and a face that ends in a whole plane can have very different values.", "The cut breaks 6.5 Au–S (2.50 Å) and 6.5 Cu–S (2.29 Å) bonds per nm², for the two new faces together.", "The slab is bare and stoichiometric. A learned potential (PET-OMat) chose its cut and starting positions, from which r²SCAN relaxed it, with its middle held.", "The values leave out spin–orbit coupling.", "The remaining notes are on the crystal's structure and ground state.", "r²SCAN puts Cu's and Ag's filled d levels too high, so such a compound's gap is typically 0.6 to 1.1 eV too narrow, and can close."], "caution": "Some of these results are doubtful; see the notes after them.", "values": {"surface_energy_J_per_m2": null, "ionisation_energy_eV": null, "electron_affinity_eV": null}, "structure": {"cell": {"a": 5.42, "c": 9.953}, "sites": [["Cu", "4d", 0, 0.5, 0.25], ["Au", "2a", 0, 0, 0], ["P", "2b", 0, 0, 0.5], ["S", "8i", 0.2173, 0.2173, 0.3738]], "relaxed_in": "r²SCAN", "starting_structure": "a calculated one from the Alexandria database", "slab": {"atoms": 80, "thickness_A": 23.8, "surface_cell": {"a": 5.42, "b": 11.33, "gamma": 90.0}}}, "ground_state": {"method": "r²SCAN", "program": "dft", "energy_above_hull_meV_per_atom": 59, "magnetic_order": "none"}, "notes_on_the_results": {"notes": ["More than 3.5 Å below the face, neighbouring atoms move 0.6 Å against each other as the slab relaxes, so it may no longer be a piece of this crystal. So its figures are unreliable, and none is given as a value."], "on_the_method": {"known_error": "None applies, since it gives no value."}}, "run_times": {"this_property": ["The learned potential PET-OMat, first guess at the structure, which DFT may not use (8 atoms): 7 s on 4 vCPUs (AMD EPYC).", "The learned potential PET-OMat, screening and relaxations of candidate slabs, 3 runs (at most 128 atoms): from 66 s (1 face) to 13 min (13 faces) on 16 vCPUs (AMD EPYC), summing to 17 min.", "r²SCAN single point, 12 runs: from 20 s (32 atoms, 12 k-points, cell with vacuum) to 4.9 min (96 atoms, 36 k-points, cell with vacuum) on 16 vCPUs (Intel Xeon), summing to 17 min.", "r²SCAN single point, 7 runs: from 17 s (8 atoms, 96 k-points) to 1.7 min (24 atoms, 16 k-points, cell with vacuum) on 4 vCPUs (Intel Xeon), summing to 5.4 min.", "r²SCAN relaxation in a fixed cell, 8 runs (cell with vacuum): from 19 s (24 atoms, 9 k-points, 6 steps) to 3.3 min (80 atoms, 6 k-points, 12 steps) on 16 vCPUs (Intel Xeon), summing to 11 min.", "r²SCAN single point with band energies, 4 runs (cell with vacuum): from 51 s (40 atoms, 16 k-points, bands at 28 k-points) to 10 min (80 atoms, 12 k-points, bands at 17 k-points) on 16 vCPUs (Intel Xeon), summing to 16 min.", "r²SCAN single point with band energies, 2 runs (8 atoms, bands at 1 k-point): 8 s (75 k-points) and 9 s (5×5×5 k-mesh) on 4 vCPUs (Intel Xeon).", "HSE06 single point with band energies (8 atoms, 5×5×5 k-mesh, bands at 3 k-points): 39 s on 16 vCPUs (Intel Xeon).", "HSE06 single point (24 atoms, 9 k-points, cell with vacuum): 65 s on 16 vCPUs (Intel Xeon).", "Together these used 17 vCPU-hours.", "These runs were for 5 cuts of its faces together."]}}